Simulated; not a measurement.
{"formula": "Ge(NH2)2F2", "space_group": "C2/m", "property": "effective masses", "method": {"name": "r²SCAN+rVV10 without spin–orbit coupling or phonons, as the bare bands' conductivity masses, averaged over each edge's carriers at 300 K", "program": "The DFT code and BoltzTraP2 26.3.1", "known_error": "In our tests against HSE06 with spin–orbit coupling, r²SCAN's mean masses were 8% off for the electrons of 12 semiconductors and 13% off for the holes of nine, which were mostly too light."}, "notes": ["A carrier's mass is the harmonic mean over directions.", "The distance to the next band is the least at one k-point, among the states within 0.1 eV of the edge.", "Values are capped at 50 mₑ. A heavier mass is only rough, and the interpolation's noise can make it far too light.", "Coordinates of k are in the reciprocal axes of the conventional cell.", "The remaining notes are on the crystal's structure and ground state.", "The gap in r²SCAN+rVV10 is typically 20 to 30% too narrow, by our tests."], "structure": {"cell": {"a": 10.311, "b": 2.967, "c": 4.879, "beta": 105.76}, "sites": [["Ge", "2a", 0, 0, 0], ["N", "4i", 0.3957, 0, 0.7788], ["H", "4i", 0.2979, 0, 0.7885], ["H", "4i", 0.3963, 0, 0.5702], ["F", "4i", 0.1136, 0, 0.7675]], "relaxed_in": "r²SCAN+rVV10", "starting_structure": "a calculated one, made by putting other elements into a structure from the Materials Project or the Crystallography Open Database and relaxing it with the learned potential PET-OMat"}, "values": {"electron_mass_mₑ": 0.42, "electron_masses_by_direction_mₑ": {"along b": 0.3, "at 11° from [101]": 0.47, "at 23° from c": 0.58}, "electron_density_of_states_mass_mₑ": 0.43, "effective_density_of_conduction_states_at_300_K_per_cm3": 7.1e+18, "conduction_bottom_at": "Γ", "distance_to_the_next_conduction_band_eV": 2.48, "hole_mass_mₑ": 1.1, "hole_masses_by_direction_mₑ": {"along b": 0.38, "at 29° from [101]": 36, "at 11° from [10−1]": "over 50"}, "hole_density_of_states_mass_mₑ": 6.2, "effective_density_of_valence_states_at_300_K_per_cm3": 3.9e+20, "valence_top_at": "zone-boundary point k = (1, 0, 0)", "distance_to_the_next_valence_band_eV": 0.95}, "ground_state": {"method": "r²SCAN+rVV10", "program": "dft", "energy_above_hull_meV_per_atom": 0, "magnetic_order": "none"}, "notes_on_the_results": {"notes": ["Holes, whose edge lies at the zone-boundary point k = (1, 0, 0): 0.38 mₑ along b, 35.6 at 29° from [101] and 170 at 11° from [10−1], with a harmonic mean of 1.12. Their density-of-states mass, with all bands and valleys, is 6.23 mₑ. At the edge's own wavevector, the next band lies 0.99 eV lower. Among the states within 0.1 eV of the edge, that vertical distance falls to about 0.95 eV."]}, "run_times": {"this_property": ["r²SCAN+rVV10 single point with band energies, 5 runs (9 atoms, 135 k-points): from 3 s (bands at 295 k-points) to 8 s (bands at 221 k-points) on 16 vCPUs, summing to 31 s.", "BoltzTraP2, band interpolation and Boltzmann transport (9 atoms, 2 bands, 735 irreducible k-points): 15 s on 4 vCPUs (AMD EPYC).", "Together these used 9.3 vCPU-minutes."]}}